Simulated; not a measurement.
{"formula": "LuAgO2", "space_group": "P6_3/mmc", "property": "spin–orbit splittings at the band edges", "method": {"name": "r²SCAN with spin–orbit coupling", "program": "dft", "known_error": "In our tests on 11 semiconductors with no atom heavier than tellurium, r²SCAN's split-off energies were typically 5% under the measured ones (in Carrier and Wei, arXiv:cond-mat/0403409), while its gaps are usually too narrow, and its spin splittings have had only one test against measurement (Sakano et al., arXiv:1205.3005)."}, "notes": ["The bands, and so the gap, were made self-consistent with spin–orbit coupling, with no atom moved.", "The crystal has an inversion, which with time reversal keeps every level twofold, so no band's spins are split.", "r²SCAN puts lutetium's filled 4f level too high, so it may form the valence top here or mix into it, where a real crystal's doesn't.", "The remaining notes are on the crystal's structure and ground state.", "r²SCAN puts Cu's and Ag's filled d levels too high, so such a compound's gap is typically 0.8 to 1.5 eV too narrow, and can close."], "values": {"r²SCAN_gap_without_the_coupling_eV": 2.53, "r²SCAN_gap_with_the_coupling_eV": 2.47, "valence_top_at": "M", "conduction_bottom_at": "Γ", "valence_spin_splitting_meV": 0, "valence_spin_splitting_coefficient_α_eV_Å": 0, "conduction_spin_splitting_meV": 0, "conduction_spin_splitting_coefficient_α_eV_Å": 0}, "structure": {"cell": {"a": 3.4, "c": 12.464}, "sites": [["Ag", "2c", "1/3", "2/3", 0.25], ["Lu", "2a", 0, 0, 0], ["O", "4f", "1/3", "2/3", 0.0841]], "relaxed_in": "r²SCAN", "starting_structure": "a calculated one from the Open Quantum Materials Database"}, "ground_state": {"method": "r²SCAN", "program": "dft", "energy_above_hull_meV_per_atom": 0, "magnetic_order": "none"}, "notes_on_the_results": {"notes": ["Without the coupling, neither edge is a threefold level that lies clear of the other bands, so no split-off energy is given."]}, "run_times": {"this_property": ["r²SCAN+SOC single point with band energies (8 atoms, 98 k-points, with a search for the band edges over many further k-points): 4 s on 16 vCPUs (AMD EPYC)."]}}